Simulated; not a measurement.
{"formula": "Sc4SiC2Sb", "space_group": "P-6m2", "property": "relaxed structure and formation energy", "method": {"name": "r²SCAN", "program": "dft", "known_error": "On alloys and other crystals with few anions or none in our tests, it missed measured formation enthalpies by 0.05 eV per atom and volumes by 1.5% on average. Its competing phases and elements may have used any of our builds. Put on one zero, their energies agreed within 0.13 meV per atom in nine of ten, but about one magnetic run in fifty ended in another state."}, "notes": ["A learned potential took the relaxation's first steps, and DFT finished it. No distortion of lower symmetry was looked for, except any that an order of spins or orbitals brings, so the crystal may be unstable against one.", "The values with spin–orbit coupling rest on a further run, with no atom moved. All the others leave it out.", "The hull is built from a list of measured and predicted phases of these elements, in the same method. Most of those were relaxed by a learned potential and then loosely by DFT, which in a few left the potential's cell as it was.", "In our tests the cohesive energies of 22 transition metals missed by 0.4 eV per atom on average, and a compound carries its elements' errors in proportion.", "The states at the Fermi level are averaged over about 0.1 eV.", "A label such as Sc1 counts that element's sites, in the structure's order.", "Our list of phases has no other structure of this formula, so none was compared."], "values": {"formation_energy_eV_per_atom": -0.754, "energy_above_hull_meV_per_atom": 61, "cohesive_energy_eV_per_atom": 5.57, "band_gap_eV": 0.0, "states_at_fermi_level_per_eV_per_atom": 0.27, "unenhanced_sommerfeld_coefficient_mJ_per_K2_per_mol_of_atoms": 0.64, "density_g_per_cm3": 4.27, "volume_Å3_per_atom": 17.2, "magnetic_order": "none", "formation_energy_with_spin_orbit_eV_per_atom": -0.754, "band_gap_with_spin_orbit_eV": 0.0, "states_at_fermi_level_with_spin_orbit_per_eV_per_atom": 0.27, "dimensions_of_bonding": 3, "is_polar": false, "nearest_neighbours_Å": {"Sc–C": 2.26, "Sc–Si": 2.89, "Sc–Sb": 3.12}, "neighbours": {"Sc1": "3 C at 2.26 Å, 9 Sc (3 at 3.12 and 6 at 3.37 Å) and 3 Sb at 3.12 Å", "Sc2": "3 C at 2.33 Å, 3 Si at 2.89 Å and 9 Sc (3 at 3.12 and 6 at 3.37 Å)", "Si": "6 Sc at 2.89 Å [distorted trigonal prism]", "C": "6 Sc (3 at 2.26 and 3 at 2.33 Å) [CSc₆ octahedron, angles 86 to 96°]", "Sb": "6 Sc at 3.12 Å and 6 Sb at 3.37 Å [anticuboctahedron]"}, "shortest_distances_of_other_pairs_Å": {"Si–Si": 3.37}, "lowest_mixture_of_other_formulas": [{"formula": "Sc3C4", "space_group": "P4/mnc", "share_of_atoms": 0.35, "formation_energy_eV_per_atom": -0.554, "structure_is_from": "the Materials Project"}, {"formula": "Sc4CSb2", "space_group": "I4/mmm", "share_of_atoms": 0.35, "formation_energy_eV_per_atom": -0.993, "structure_is_from": "OQMD"}, {"formula": "ScSi", "space_group": "Cmcm", "share_of_atoms": 0.25, "formation_energy_eV_per_atom": -0.87, "structure_is_from": "the Materials Project"}, {"formula": "ScSb", "space_group": "Fm-3m", "share_of_atoms": 0.05, "formation_energy_eV_per_atom": -1.121, "structure_is_from": "the Materials Project"}], "energy_above_that_mixture_meV_per_atom": 61}, "structure": {"cell": {"a": 3.367, "c": 14.015}, "sites": [["Sc", "2g", 0, 0, 0.3261], ["Sc", "2h", "1/3", "2/3", 0.1523], ["Si", "1a", 0, 0, 0], ["C", "2i", "2/3", "1/3", 0.2442], ["Sb", "1d", "1/3", "2/3", 0.5]], "relaxed_in": "r²SCAN", "before_relaxation": {"source": "a calculated one from the Open Quantum Materials Database", "space_group": "P-6m2", "cell": {"a": 3.361, "c": 14.095}, "sites": [["Sc", "2g", 0, 0, 0.3269], ["Sc", "2h", "1/3", "2/3", 0.1538], ["Si", "1a", 0, 0, 0], ["C", "2i", "2/3", "1/3", 0.2445], ["Sb", "1d", "1/3", "2/3", 0.5]]}}, "notes_on_the_results": {"notes": ["Through its 3 C, each Sc shares edges with 3 Sc, and corners with 9 Sc (Sc–C–Sc 92 to 177°). That count leaves out Si and Sb.", "The formation energy is relative to hcp Sc (ferromagnetic in r²SCAN, unlike the real metal; the moments lower that metal by about 40 meV per Sc atom), diamond Si, graphite and rhombohedral Sb.", "No lower state came from starting with parallel spins."]}, "run_times": {"relaxation_and_ground_state": ["The learned potential PET-MAD, first guess at the structure, which DFT may not use (8 atoms): 19 s on 4 vCPUs (AMD EPYC).", "r²SCAN single point, 5 runs (8 atoms): from 7 s (363 k-points, light settings) to 14 s (900 k-points) on 4 vCPUs (AMD EPYC), summing to 57 s.", "r²SCAN relaxation (8 atoms, 363 k-points, 6 steps): 15 s on 4 vCPUs (AMD EPYC).", "r²SCAN single point with band energies (8 atoms, 432 k-points, bands at 148 k-points): 19 s on 4 vCPUs (AMD EPYC).", "r²SCAN single point with density of states (8 atoms, 162 k-points, 1,296-point k-mesh for the density of states): 18 s on 4 vCPUs (AMD EPYC).", "r²SCAN+SOC single point with density of states (8 atoms, 162 k-points, 1,296-point k-mesh for the density of states): 15 s on 16 vCPUs (AMD EPYC).", "Together these used 13 vCPU-minutes."]}}